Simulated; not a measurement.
{"fragment": "acac", "formula": "C5H7O2", "covered_by": "Al*, 12 in the cell, or 12.8 a nm²", "abbreviations": {"acac": "acetylacetonate, C5H7O2"}, "face": "NiAl(110)", "about": "Part of a network of reactions for the thermal atomic layer deposition of NiAl on itself. The slab was cut from the crystal at rev-vdW-DF2's lattice (a = 2.881 Å), and is 6.2 Å thick, with its lowest 50% of atoms held and Al and Ni outermost. In rev-vdW-DF2 it had the lowest surface energy of 8 endings of 5 low-index faces that aren't polar, each in its smallest cell, at chemical potentials midway between those of the film's equilibria with its two neighbouring solids. In rev-vdW-DF2's tests of this slab with Cl, CO and an adatom, a finer k-mesh than the energies' moved an energy of adsorption by up to 0.02 eV (1.2%), a wider cell (where the site was the same) by 0.01 eV (1.1%), and more held layers by 0.04 eV (2.9%), where the percentages are of those energies' mean size.", "method": "Plane-wave PAW DFT in our DFT code. rev-vdW-DF2 made the structures and vibrations, from starts that learned potentials proposed, and r²SCAN+rVV10, optB88-vdW and RPBE are single points on those structures. optB88-vdW is close kin to rev-vdW-DF2, so their agreement shows little. RPBE has no dispersion, so it binds large fragments too weakly, to the slab and to each other. A star marks what is adsorbed. Energies are electronic, with no zero-point energy unless they say so. PET-MAD ran with D3 dispersion. The slab is Al32Ni32, with its lowest 32 atoms held, in a cell of 0.94 nm² by 25 Å, with a dipole correction. Its k-mesh is 2×2 shifted for structures and 3×3 for energies, which are extrapolated from a Gaussian smearing of 0.2 eV. Each energy had a search for lower electronic states. rev-vdW-DF2's also tested for a magnet, and the other methods have spin only where it found one. In a bond or a structure the slab's atoms are marked (s) and the layer's (l), and z is from the slab's highest atom under the layer alone. Atoms count as bonded within 1.22 times the sum of their covalent radii plus 0.1 Å, and hollows of different stacking aren't told apart. Wavenumbers are with the slab held still, so by the reduced mass the stretch of a bond to one of its atoms is too low, by up to about half where that atom is much the lighter. The layer is held still too, so the stretch of a heavy atom's bond to one of its light atoms can be several times too low. The layer serves as the surface. Its atoms stay near their places in the lowest arrangement found in which all touch the slab, and none of the slab's moves by over about 1.8 Å. Each energy is taken against that layer alone. Whatever the equation names is added to the whole layer. Whether such a layer would form, or last at a process's temperature, isn't tested here.", "the_layer_alone_in_rev-vdW-DF2": {"copies_by_their_bonds": {"Al to 2 Al and 2 Ni": 8, "Al to 2 Al": 4}, "contacts_of_bonding_length_between_copies": {"Al–Al": 24}}, "known_errors": ["Against 9 binding energies of H, O and small molecules on Ru, Rh and Ir, derived from measurements, the mean absolute error was 0.33 eV (29% of the mean size) in rev-vdW-DF2, 0.49 (43%) in r²SCAN+rVV10, 0.33 (29%) in optB88-vdW and 0.29 (25%) in RPBE. In rev-vdW-DF2, all of them were too strong. RPBE's error is mostly that of NH₃ and two alkanes, which it binds too weakly or not at all. In rev-vdW-DF2, 7 differences between them of over 0.2 eV (0.61 on average) were 25% off, and 100% had the right sign. So rev-vdW-DF2 missed our pass mark (0.2 eV and 25%, with differences under 50% off and 85% right in sign). Trends between faces are barely tested. No measured case had a halogen, a precursor or a large ligand, or was on Mo or a compound.", "That check is of clean faces. Among spectators only two values were checked, water's binding among O on Ru and CO's barrier to burning among O on Rh (with 0.44 of a layer, against the measured 0.5), and the mean absolute error was 0.18 eV (20% of the mean size) in rev-vdW-DF2, 0.33 (37%) in r²SCAN+rVV10, 0.18 (21%) in optB88-vdW and 0.27 (30%) in RPBE. These are too few for a pass.", "A lower arrangement may exist. A fragment that is no step's reactant has seldom had such a start.", "Of 161 random states and tops on covered faces, a search twice as long from another seed found one lower by over 0.1 eV for 29 (18%), by 1.12 eV at most, and only a higher one for 25. It found one for 1 of the 2 that had none.", "In 14 random cases with no spin in the narrower cells, VASP's r²SCAN+rVV10 gave the saddles' heights over their two ends within 0.008 eV of this program's on average (1.0% of their mean size), and 0.04 eV at worst."], "search": "The learned potential PET-MAD relaxed 112 starts, and then 96 changes to the lowest. Another learned potential relaxed the lowest again, with more starts. DFT relaxed 5 of the proposed structures.", "reaction": "5 CH4(g) + 2 H2O(g) → acac* + 8.5 H2(g)", "its_energy_eV": {"covered": {"rev-vdW-DF2": 3.18, "r²SCAN+rVV10": 3.82, "optB88-vdW": 2.77, "RPBE": 5.44, "range": "2.67 eV, 70% of their mean size (1.05 eV without RPBE)", "signs": "agree"}, "clean": {"rev-vdW-DF2": 4.01, "r²SCAN+rVV10": 4.61, "optB88-vdW": 3.7, "RPBE": 5.82}}, "rise_from_the_clean_face_eV": {"rev-vdW-DF2": -0.83, "r²SCAN+rVV10": -0.8, "optB88-vdW": -0.93, "RPBE": -0.38, "range": "0.55 eV, 75% of their mean size (0.13 eV without RPBE)", "signs": "agree"}, "in_rev-vdW-DF2": {"bonded": "C to 1 Al; O to 3 Al; O to 2 Al", "bonded_on_the_clean_face": "O to 1 Al (×2)", "bonds_to_the_slab_Å": {"C5–Al(l)": [2.02], "O6–Al(l)": [1.89, 1.96, 2.18], "O14–Al(l)": [1.86, 1.91]}, "own_bonds_Å": {"C1–C5": 1.51, "C5–O6": 1.63, "C5–C7": 1.47, "C7–C9": 1.35, "C9–C10": 1.49, "C9–O14": 1.38}, "bader_charge_e": "not given, as its basins were doubtful", "work_function_eV": {"the_layer_alone": 4.4, "with_it": 3.53}, "structure_Å": "C1 0.00 0.00 5.33; H2 0.21 0.37 6.35; H3 -0.57 -0.94 5.42; H4 0.96 -0.21 4.85; C5 -0.79 1.06 4.61; O6 -1.01 0.58 3.07; C7 -2.08 1.34 5.28; H8 -2.13 1.04 6.33; C9 -3.18 1.92 4.77; C10 -4.44 2.22 5.50; H11 -4.69 3.29 5.42; H12 -5.28 1.66 5.04; H13 -4.36 1.95 6.56; O14 -3.21 2.26 3.43; Al(l) 0.14 2.40 3.41; Al(l) -2.52 1.16 2.09; Al(l) 0.18 -0.58 2.05; Al(l) -3.56 3.81 2.38"}, "doubts": ["Some of these results are doubtful; see the notes after them."], "notes_on_the_results": {"doubts": ["acac* moves an atom of the slab or the layer by 1.19 Å, so it doesn't simply lie on the face as that was cut."]}, "run_times": ["a search for a fragment's layers with the learned potential PET-MAD (84 atoms): 852 s on 16 vCPUs (AMD EPYC).", "anneals by molecular dynamics, and relaxations with a learned potential, and not DFT (76 atoms): 113 s on one shared H100.", "relaxations with a learned potential, and not DFT, 2 runs (76 to 90 atoms): 1 to 32 s each on one shared H100.", "rev-vdW-DF2 relaxation of a slab in our DFT code, 10 runs (76 to 90 atoms): 21 to 243 s each on 16 vCPUs (AMD EPYC, Intel Xeon).", "rev-vdW-DF2 single point on a slab in our DFT code, with a search for lower electronic states, 5 runs (76 to 90 atoms): 26 to 431 s each on 16 vCPUs (AMD EPYC, Intel Xeon).", "a search for a fragment's poses with the learned potential PET-MAD (90 atoms): 1,524 s on 16 vCPUs (Intel Xeon).", "r²SCAN+rVV10 single point on a slab in our DFT code, with a search for lower electronic states, 2 runs (76 to 90 atoms): 98 to 140 s each on 16 vCPUs (AMD EPYC, Intel Xeon).", "optB88-vdW single point on a slab in our DFT code, with a search for lower electronic states, 2 runs (76 to 90 atoms): 43 to 52 s each on 16 vCPUs (AMD EPYC, Intel Xeon).", "RPBE single point on a slab in our DFT code, with a search for lower electronic states, 2 runs (76 to 90 atoms): 23 to 25 s each on 16 vCPUs (AMD EPYC).", "rev-vdW-DF2 force constants of an adsorbate by finite differences in our DFT code, 3 runs (90 atoms): 289 to 538 s each on 16 vCPUs (AMD EPYC, Intel Xeon)."]}